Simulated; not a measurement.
{"step": "chain-C6* → CCCCC* + C*", "abbreviations": {"chain-C6": "a chain of bare carbon atoms, C6"}, "face": "IrSi(011)", "about": "Part of a survey of atoms and small clusters of C, B, Si and P, some with N or O, which a precursor or co-reactant might leave in the thermal atomic layer deposition of IrSi on itself. The slab was cut from the crystal at rev-vdW-DF2's lattice (a = 5.556, b = 3.295, c = 6.265 Å), and is 7.4 Å thick, with its lowest 50% of atoms held and Si outermost. In rev-vdW-DF2 it had the lowest surface energy, by only 1 to 3%, of 38 endings of 9 low-index faces that aren't polar, each in its smallest cell, at chemical potentials midway between those of the film's equilibria with its two neighbouring solids. In rev-vdW-DF2's tests of this slab with Cl, CO and an adatom, a finer k-mesh than the energies' moved an energy of adsorption by up to 0.03 eV (1.6%), and more held layers by 0.07 eV (4.1%), where the percentages are of those energies' mean size.", "method": "Plane-wave PAW DFT in our DFT code. rev-vdW-DF2 made the structures and vibrations, from starts that learned potentials proposed, and r²SCAN+rVV10, optB88-vdW and RPBE are single points on those structures. optB88-vdW is close kin to rev-vdW-DF2, so their agreement shows little, and RPBE has no dispersion, so it binds large fragments too weakly. A star marks what is adsorbed. Each fragment is alone in its cell on a clean face, where a film that grows is crowded and rough. Energies are electronic, with no zero-point energy unless they say so. The slab is Ir48Si48, with its lowest 48 atoms held, in a cell of 1.57 nm² by 22.5 Å, with a dipole correction. Its k-mesh is 2×2 shifted for structures and 2×2 shifted for energies, which are extrapolated from a Gaussian smearing of 0.2 eV. Each energy had a search for lower electronic states. rev-vdW-DF2's also tested for a magnet, and the other methods have spin only where it found one. Wavenumbers are with the slab held still, so by the reduced mass the stretch of a bond to one of its atoms is too low, by up to about half where that atom is much the lighter. Reactants and products are each at their lowest found, and apart, from runs that aren't among those timed here. Atoms count as bonded within 1.22 times the sum of their covalent radii plus 0.1 Å, and hollows of different stacking aren't told apart.", "search": "The learned potential PET-MAD began 18 scans and 40 guesses with the bonds half made, and refined the lowest, which it also tried at 24 other places. Another learned potential climbed from 32 copies of the lowest tops. DFT tried 3 of the lowest paths, and a lower one may exist. Moves between sites and conformers are taken to be faster than the step. One calculator jumped between all these structures, which is the likely cause of any warning on its trajectory's energy.", "known_errors": ["Against 15 barriers of small molecules on Ru, Rh, Ir and NiAl, derived from measurements (three are those of functionals that match molecular beams, one of them RPBE), the mean absolute error was 0.41 eV (46% of the mean size) in rev-vdW-DF2, 0.50 (55%) in r²SCAN+rVV10, 0.35 (39%) in optB88-vdW and 0.16 (18%) in RPBE. On average rev-vdW-DF2 put the 7 from the gas 0.56 eV (77%) too low, the 5 splittings on the surface 0.29 eV (31%) too low and the 3 recombinations 0.28 eV (22%) too high. In rev-vdW-DF2, 29 differences between them of over 0.2 eV (0.87 on average) were 58% off, and 86% had the right sign. So rev-vdW-DF2 missed our pass mark (0.2 eV and 25%, with differences under 50% off and 85% right in sign). RPBE met it. Trends between faces are barely tested. No measured case had a halogen, a precursor or a large ligand, or was on Mo or a silicide.", "No measured case had B, Si, P, a bare cluster or a C–C scission, and the error in an energy of formation grows with each atom.", "A random 162 steps were searched again on PET-MAD alone, about three times as hard and from another seed. In rev-vdW-DF2 its top was over 0.1 eV lower (about 14% of a typical barrier) in 24, and that much higher in 11. Only 10 of the lower ones were converged saddles that lead to the products, and those were at most 0.5 eV lower.", "As a test of the program alone, VASP made r²SCAN+rVV10 single points on the same structures for 1099 steps of smaller fragments without spin. Its barriers differed from our DFT code's by a mean 0.004 eV (0.6% of their mean size), and by at most 0.03."], "outcome": "The top is a saddle that was converged on DFT's forces, with a negative curvature along its mode. DFT relaxations from its two sides gave the structures before and after it. Those could stop at 0.05 eV/Å, so either may be a shelf and no true minimum.", "top_above_the_reactants_eV": {"rev-vdW-DF2": 1.98, "r²SCAN+rVV10": 1.97, "optB88-vdW": 2.22, "RPBE": 2.28, "range": "0.31 eV, 15% of their mean size (0.25 eV without RPBE)"}, "reaction_energy_eV": {"rev-vdW-DF2": 1.15, "r²SCAN+rVV10": 0.77, "optB88-vdW": 1.42, "RPBE": 1.41, "range": "0.65 eV, 55% of their mean size (0.65 eV without RPBE)", "signs": "agree"}, "rates": {"about": "By transition-state theory, at kT/h over the highest in free energy of the top and the two sides, with no tunnelling, diffusion or count of equivalent paths. Where two fragments meet, a constant is per site, and is to be multiplied by both coverages. The adsorbate's atoms vibrate harmonically on a rigid slab, with imaginary modes and those under 50 cm⁻¹ raised to that, which understates the entropy of what is loosely bound.", "°C": [200, 300, 400], "forward": {"rev-vdW-DF2_zero_point_change_to_the_top_eV": -0.09, "rev-vdW-DF2_prefactor_over_the_top_at_300_°C_per_s": "2.2e+12", "log10_rate_constant_per_s": {"rev-vdW-DF2": [-7.9, -4.3, -1.8], "r²SCAN+rVV10": [-7.8, -4.2, -1.7], "optB88-vdW": [-10.4, -6.4, -3.6], "RPBE": [-11.0, -6.9, -4.0], "range": [3.2, 2.7, 2.3], "range_without_RPBE": [2.6, 2.2, 1.9]}}, "backward": {"rev-vdW-DF2_zero_point_change_to_the_top_eV": -0.03, "rev-vdW-DF2_prefactor_over_the_top_at_300_°C_per_s": "4.0e+12", "log10_rate_constant_per_s": {"rev-vdW-DF2": [4.0, 5.5, 6.6], "r²SCAN+rVV10": [0.1, 2.3, 3.9], "optB88-vdW": [4.4, 5.8, 6.8], "RPBE": [3.6, 5.2, 6.3], "range": [4.3, 3.5, 2.9], "range_without_RPBE": [4.3, 3.5, 2.9]}}}, "in_rev-vdW-DF2": {"apart": {"chain-C6*": "C to 1 Si (×2); C to 2 Ir and 1 Si", "C*": "C to 2 Ir and 2 Si", "CCCCC*": "C to 1 Ir and 1 Si (×2); C to 1 Ir (×2); C to 1 Si"}, "along_the_path": {"before": {"eV_against_the_top_on_the_structures_mesh": -1.88, "parting_C5–C6_Å": 1.39, "bonded": "C to 2 Ir and 1 Si (×2); C to 1 Ir and 1 Si; C to 1 Si"}, "top": {"eV_against_the_top_on_the_structures_mesh": 0.0, "parting_C5–C6_Å": 2.38, "bonded": "C to 2 Ir and 2 Si; C to 1 Ir and 1 Si (×2); C to 2 Ir"}, "after": {"eV_against_the_top_on_the_structures_mesh": -0.19, "parting_C5–C6_Å": 3.19, "bonded": "C to 2 Ir and 2 Si; C to 1 Ir and 1 Si (×2); C to 2 Ir"}}, "at_the_top": {"bonds_to_the_slab_Å": {"C1–Si(s)": [1.79, 2.42], "C1–Ir(s)": [2.09, 2.27], "C2–Si(s)": [1.9], "C2–Ir(s)": [2.46], "C5–Si(s)": [1.81], "C5–Ir(s)": [2.2], "C6–Ir(s)": [1.89, 1.96]}, "own_bonds_Å": {"C1–C2": 1.43, "C2–C3": 1.39, "C3–C4": 1.27, "C4–C5": 1.33}, "bader_charge_e": -2.79, "bader_charges_e": {"C1": -0.96, "C2": -0.56, "C3": -0.01, "C4": -0.14, "C5": -0.78, "C6": -0.34}, "work_function_eV": {"clean": 4.95, "with_it": 5.07}, "d_band_centre_of_the_bonded_atoms_when_clean_eV": -2.12, "largest_move_of_a_slab_atom_Å": 0.3, "wavenumbers_cm-1": "260i 176 229 265 291 359 369 388 410 449 496 582 636 645 992 1234 1463 1811", "structure_Å": "C1 0.00 0.00 0.89; C2 -1.32 -0.19 1.40; C3 -2.08 0.68 2.16; C4 -2.79 1.71 1.93; C5 -3.25 2.74 1.23; C6 -1.29 4.02 0.76; Ir(s) -1.24 0.78 -0.86; Ir(s) 0.66 -1.21 -0.68; Si(s) -1.68 -1.57 0.15; Si(s) 1.06 1.30 0.24; Ir(s) -3.91 1.77 -0.63; Si(s) -3.86 4.14 0.26; Ir(s) -1.78 5.29 -0.56; Ir(s) 0.16 3.40 -0.40"}}, "run_times": ["a search for a fragment's poses with the learned potential PET-MAD (102 atoms): 764 s on 16 vCPUs (Intel Xeon).", "a search for a step's saddles with the learned potential PET-MAD (102 atoms): 590 s on 16 vCPUs (AMD EPYC).", "rev-vdW-DF2 search for a saddle and its ends in our DFT code, with the learned potential PET-MAD choosing the steps (102 atoms): 991 s on 16 vCPUs (AMD EPYC).", "rev-vdW-DF2 relaxation of a slab in our DFT code (96 atoms): 55 s on 16 vCPUs (AMD EPYC).", "rev-vdW-DF2 single point on a slab in our DFT code, with a search for lower electronic states, 3 runs (96 to 102 atoms): 24 to 682 s each on 16 vCPUs (AMD EPYC, Intel Xeon).", "r²SCAN+rVV10 single point on a slab in our DFT code, with a search for lower electronic states, 2 runs (96 to 102 atoms): 126 to 267 s each on 16 vCPUs (AMD EPYC, Intel Xeon).", "optB88-vdW single point on a slab in our DFT code, with a search for lower electronic states, 2 runs (96 to 102 atoms): 24 to 36 s each on 16 vCPUs (AMD EPYC).", "RPBE single point on a slab in our DFT code, with a search for lower electronic states, 2 runs (96 to 102 atoms): 22 to 40 s each on 16 vCPUs (AMD EPYC).", "searches for saddles and their ends with a learned potential, and not DFT (102 atoms): 7 s on one shared H100.", "rev-vdW-DF2 force constants of an adsorbate by finite differences in our DFT code (102 atoms): 652 s on 16 vCPUs (AMD EPYC)."]}